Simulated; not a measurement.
{"conductor": "Pt (fcc)", "space_group": "Fm-3m (225)", "shape": "a free-standing (100) film", "atoms_in_the_bare_cut's_repeat": "Pt15", "nominal_thickness_nm_at_PBEsol's_lattice": 2.94, "series": ["The (100) films of Pt (fcc)", "Conductors' bare films of about 3 nm in thickness"], "about": "The ballistic conductance counts the channels that are open along the current, with the atoms at rest. It's the most that this perfect periodic structure could pass, with ideal contacts, and isn't a resistivity: a real line conducts far less once it's longer than a mean free path, and roughness can scatter its surface's states most.", "method": "Plane-wave PAW DFT in VASP, in PBEsol, r²SCAN, RPBE and PBEsol+SOC, at 450 eV, with the datasets Pt, about 15 Å of vacuum and no dipole correction. The structure is PBEsol's, and in r²SCAN and RPBE it's scaled evenly to that method's own bulk volume, without being relaxed again. PBEsol+SOC adds spin–orbit coupling to PBEsol's converged potential, without further self-consistency. The self-consistent run, which gives the work function, has a Gaussian smearing of 0.06 eV, and k-points that span 60 Å or more. In its fixed potential we took the bands and their slopes at 1377 k-points in PBEsol, on a mesh that is 3 times as fine near the Fermi level. Our own script then continued each level linearly across its cell of that mesh, found the chemical potential at 300 K, and averaged the number of open channels over the electrons' energies. The bulk's values are calculated likewise, along the same direction. The nominal thickness is that of a layer that holds the conductor's atoms at the bulk's mean volume for an atom. The excess energy is at 0 K, over as much of the bulk crystal as its atoms make. 1 fΩ m² is 10⁻¹⁵ Ω m², and one quantum is 77.5 µS.", "structure_found_by": "It's a flat cut through the crystal. It keeps PBEsol's bulk lattice along its plane, in the shortest repeat. PBEsol relaxed all its atoms, both as cut and from a shaken start with no symmetry. The shaken one ended no lower, to within 6 meV, so PBEsol then relaxed the other. Longer repeats and other packings weren't searched, so it needn't be the lowest form, and a real film might reconstruct or break up. PBEsol's relaxation has 0.1 eV of smearing, and k-points that span 40 Å or more. With those it also tried a start with parallel moments and one with mixed signs. No moment of 0.1 μB stayed that lowers the cell by 3 meV, so the final runs start with no spin.", "tests": "Our sums gave free electrons' exact conductance within 1% in one, two and three dimensions, but they can miscount at a node or a small gap, usually upwards, unless the mesh there is very fine. Several metals' bulk conductances are within about 1% of those that a second code, our DFT code, gave by another method, and CoSi's and CuAl2's within 3%. A finer mesh moved most tested bulks' by at most about 1%. In seven films, of Cu, Ru, Mo, NiAl, MoP, CoSi and NbAs, a cutoff of 600 eV, 5 Å more vacuum, denser k-points or a finer mesh for the bands moved r²SCAN's conductance by at most 1.1%, its excess energy by 0.4% and its work function by 0.03 eV (0.7%). ", "lab_check": "The conductance hasn't been checked against measurements. The work functions missed our check, on 24 clean faces of ten elements, in films of 1.5 nm or more, against Derry, Kern and Worth's recommended values (as arXiv:1902.07811 quotes them). On average r²SCAN's were 0.28 eV (5.9%) off, PBEsol's 0.20 eV (4.2%) and RPBE's 0.41 eV (8.7%), mostly too low, where our mark was 5%. Their changes between faces were 38 to 43% off, against a mark of 35%, though about 89% had the right sign.", "results": {"PBEsol": {"ballistic_conductance_along": {"[011]": {"in_quanta_of_2e2_over_h_per_nm_of_width": 62.8, "per_area_of_the_cross_section_per_fOhm_m2": 1.66, "the_bulk's_per_fOhm_m2": 2.14, "over_the_bulk's": 0.775, "quanta_with_the_chemical_potential_shifted_by_eV": {"-0.2": 68.1, "-0.1": 66.4, "+0.1": 56.1, "+0.2": 50.3}, "conductivity_over_the_bulk's_if_all_states_had_one_lifetime": 0.573}, "[001]": {"in_quanta_of_2e2_over_h_per_nm_of_width": 63.8, "per_area_of_the_cross_section_per_fOhm_m2": 1.68, "the_bulk's_per_fOhm_m2": 2.19, "over_the_bulk's": 0.77, "quanta_with_the_chemical_potential_shifted_by_eV": {"-0.2": 70.9, "-0.1": 68.5, "+0.1": 55.0, "+0.2": 48.1}, "conductivity_over_the_bulk's_if_all_states_had_one_lifetime": 0.573}}, "density_of_states_at_the_chemical_potential_per_eV_and_atom_of_the_conductor": 2.08, "the_bulk's_density_of_states": 2.0, "work_function_eV": 5.81, "excess_energy_eV_per_atom": 0.143, "excess_energy_per_nominal_surface_J_m2": 2.24}, "r²SCAN": {"lengths_scaled_by": 1.0068, "ballistic_conductance_along": {"[011]": {"in_quanta_of_2e2_over_h_per_nm_of_width": 60.8, "per_area_of_the_cross_section_per_fOhm_m2": 1.59, "the_bulk's_per_fOhm_m2": 2.03, "over_the_bulk's": 0.784, "quanta_with_the_chemical_potential_shifted_by_eV": {"-0.2": 66.1, "-0.1": 64.7, "+0.1": 54.3, "+0.2": 49.1}, "conductivity_over_the_bulk's_if_all_states_had_one_lifetime": 0.582}, "[001]": {"in_quanta_of_2e2_over_h_per_nm_of_width": 61.5, "per_area_of_the_cross_section_per_fOhm_m2": 1.61, "the_bulk's_per_fOhm_m2": 2.07, "over_the_bulk's": 0.779, "quanta_with_the_chemical_potential_shifted_by_eV": {"-0.2": 68.8, "-0.1": 66.7, "+0.1": 52.6, "+0.2": 46.7}, "conductivity_over_the_bulk's_if_all_states_had_one_lifetime": 0.582}}, "density_of_states_at_the_chemical_potential_per_eV_and_atom_of_the_conductor": 1.98, "the_bulk's_density_of_states": 1.97, "work_function_eV": 5.76, "excess_energy_eV_per_atom": 0.133, "excess_energy_per_nominal_surface_J_m2": 2.05}, "RPBE": {"lengths_scaled_by": 1.0189, "ballistic_conductance_along": {"[011]": {"in_quanta_of_2e2_over_h_per_nm_of_width": 60.9, "per_area_of_the_cross_section_per_fOhm_m2": 1.58, "the_bulk's_per_fOhm_m2": 2.01, "over_the_bulk's": 0.784, "quanta_with_the_chemical_potential_shifted_by_eV": {"-0.2": 65.8, "-0.1": 65.0, "+0.1": 53.4, "+0.2": 47.6}, "conductivity_over_the_bulk's_if_all_states_had_one_lifetime": 0.578}, "[001]": {"in_quanta_of_2e2_over_h_per_nm_of_width": 61.7, "per_area_of_the_cross_section_per_fOhm_m2": 1.6, "the_bulk's_per_fOhm_m2": 2.06, "over_the_bulk's": 0.775, "quanta_with_the_chemical_potential_shifted_by_eV": {"-0.2": 68.6, "-0.1": 67.2, "+0.1": 51.9, "+0.2": 45.3}, "conductivity_over_the_bulk's_if_all_states_had_one_lifetime": 0.578}}, "density_of_states_at_the_chemical_potential_per_eV_and_atom_of_the_conductor": 2.28, "the_bulk's_density_of_states": 2.21, "work_function_eV": 5.5, "excess_energy_eV_per_atom": 0.107, "excess_energy_per_nominal_surface_J_m2": 1.61}, "PBEsol+SOC": {"ballistic_conductance_along": {"[011]": {"in_quanta_of_2e2_over_h_per_nm_of_width": 50.9, "per_area_of_the_cross_section_per_fOhm_m2": 1.34, "the_bulk's_per_fOhm_m2": 1.76, "over_the_bulk's": 0.762, "quanta_with_the_chemical_potential_shifted_by_eV": {"-0.2": 55.1, "-0.1": 55.1, "+0.1": 46.1, "+0.2": 43.8}, "conductivity_over_the_bulk's_if_all_states_had_one_lifetime": 0.571}, "[001]": {"in_quanta_of_2e2_over_h_per_nm_of_width": 50.4, "per_area_of_the_cross_section_per_fOhm_m2": 1.33, "the_bulk's_per_fOhm_m2": 1.76, "over_the_bulk's": 0.755, "quanta_with_the_chemical_potential_shifted_by_eV": {"-0.2": 57.6, "-0.1": 56.2, "+0.1": 44.6, "+0.2": 42.4}, "conductivity_over_the_bulk's_if_all_states_had_one_lifetime": 0.571}}, "density_of_states_at_the_chemical_potential_per_eV_and_atom_of_the_conductor": 1.81, "the_bulk's_density_of_states": 1.74}}, "agreement_on_the_conductance_per_area": {"[011]": {"range_across_methods_as_percent_of_their_mean": 20, "it_is": "below the bulk's in every method"}, "[001]": {"range_across_methods_as_percent_of_their_mean": 23, "it_is": "below the bulk's in every method"}}, "inside_the_film": {"about": "In PBEsol. The shares of the conductance along [011] weigh each state by its projections on the atoms' spheres, which favour d orbitals.", "layers": 15, "spacings_of_the_top_layers_in_the_bulk_and_here_A": [[1.959, 1.904], [1.959, 1.945], [1.959, 1.957]], "percent_of_the_conductance_by_layer_from_the_top": [["Pt", 6.3], ["Pt", 6.8], ["Pt", 7.0], ["Pt", 6.5], ["Pt", 6.6], ["Pt", 6.7], ["Pt", 6.7], ["Pt", 6.7], ["Pt", 6.7], ["Pt", 6.7], ["Pt", 6.6], ["Pt", 6.5], ["Pt", 7.0], ["Pt", 6.8], ["Pt", 6.3]], "surface_states": {"about": "States with over three quarters of their weight within 5 Å of the outermost atoms. We haven't tested which of them are topological.", "percent_of_the_conductance": 4, "percent_of_the_atoms_that_lie_there": 40}}, "structure_in_PBEsol": {"repeat_A": [[2.7698, 0.0, 0.0], [0.0, 2.7698, 0.0]], "currents'_directions": {"[011]": [1.0, 0.0, 0.0], "[001]": [0.707, 0.707, 0.0]}, "atoms_A": [["Pt", 0.0, 0.0, 7.558], ["Pt", 1.385, 1.385, 9.462], ["Pt", 0.0, 0.0, 11.407], ["Pt", 1.385, 1.385, 13.364], ["Pt", 0.0, 0.0, 15.324], ["Pt", 1.385, 1.385, 17.285], ["Pt", 0.0, 0.0, 19.243], ["Pt", 1.385, 1.385, 21.2], ["Pt", 0.0, 0.0, 23.157], ["Pt", 1.385, 1.385, 25.115], ["Pt", 0.0, 0.0, 27.076], ["Pt", 1.385, 1.385, 29.036], ["Pt", 0.0, 0.0, 30.993], ["Pt", 1.385, 1.385, 32.938], ["Pt", 0.0, 0.0, 34.842]]}, "run_times": ["PBEsol relaxation of a bulk crystal, in VASP, 2 runs (1 atoms): 8 to 11 s each on 16 vCPUs (AMD EPYC).", "PBEsol bands of a bulk crystal, in VASP (1 atoms): 111 s on 16 vCPUs (AMD EPYC).", "r²SCAN relaxation of a bulk crystal, in VASP, 2 runs (1 atoms): 14 to 28 s each on 16 vCPUs (AMD EPYC).", "r²SCAN bands of a bulk crystal, in VASP (1 atoms): 319 s on 16 vCPUs (AMD EPYC).", "RPBE relaxation of a bulk crystal, in VASP, 2 runs (1 atoms): 6 to 22 s each on 16 vCPUs (AMD EPYC).", "RPBE bands of a bulk crystal, in VASP (1 atoms): 39 s on 16 vCPUs (AMD EPYC).", "PBEsol bands with spin–orbit coupling of a bulk crystal, in VASP (1 atoms): 564 s on 16 vCPUs (AMD EPYC).", "PBEsol relaxation of a film, in VASP, 3 runs (15 atoms): 120 to 881 s each on 16 vCPUs (AMD EPYC, Intel Xeon).", "PBEsol single point of a film, in VASP, 2 runs (15 atoms): 439 to 482 s each on 16 vCPUs (AMD EPYC, Intel Xeon).", "PBEsol bands of a film, in VASP (15 atoms): 4,611 s on 16 vCPUs (Intel Xeon).", "PBEsol single point of a bulk crystal, in VASP (1 atoms): 18 s on 16 vCPUs (AMD EPYC).", "r²SCAN bands of a film, in VASP (15 atoms): 14,756 s on 16 vCPUs (AMD EPYC).", "r²SCAN single point of a bulk crystal, in VASP (1 atoms): 30 s on 16 vCPUs (Intel Xeon).", "RPBE bands of a film, in VASP (15 atoms): 4,037 s on 16 vCPUs (AMD EPYC).", "RPBE single point of a bulk crystal, in VASP (1 atoms): 29 s on 16 vCPUs (AMD EPYC).", "PBEsol bands with spin–orbit coupling of a film, in VASP (15 atoms): 16,203 s on 16 vCPUs (AMD EPYC)."]}